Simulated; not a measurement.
{"material": "amorphous SiO₂/largely crystalline HfO₂ with an oxide layer of 75% U and 25% Al", "family": "dipole layers between amorphous silica and largely crystalline hafnia", "design": {"dopant": "U", "codopant": "Al", "share": 25}, "added_cations_1e14_per_cm2": {"Al": 1.81, "U": 5.44}, "method": "Learned potentials made this structure. NEP89 quenched the two films, and PET-MAD relaxed them, and then, with every mass set to 25 u, melted the middle of the stack at 5000 K, held it at 3200 K for 4.5 ps, cooled it to 1400 K in 9 ps and then to 100 K, and relaxed it. r²SCAN at 500 eV (PAW, Γ point, dipole correction) then relaxed it for up to 12 steps, towards 0.12 eV/Å. Atoms tagged 0 stayed where the potentials put them, and those tagged 2 moved as one body. The undoped stacks' and crystalline oxides' values were calculated beforehand in the DFT code, with the same PAW files. A threshold shift is the vacuum step of a blank, which is the same stack with a layer of HfO₂, less this stack's.", "check_against_measurements": "This method missed its check: for six elements, differences between mean shifts were 0.32 V off, where 0.25 was allowed and predicting no change gives 0.44. That supports a large change's direction, and not its size. The other quantities are unchecked. Measured with Al alone, in other stacks: +40 mV for each 10¹⁴/cm² (Suarez-Segovia et al., IEEE Electron Device Letters), and +0.12 V for 0.56 nm of its oxide (Zheng et al., IEEE Transactions on Electron Devices, 2022). No measured shift was compared for U.", "limits": "There is no silicon channel, gate metal or fixed charge, and the layer was put at the interface by hand. The potentials have no explicit long-range electrostatics. PET-MAD's energies favour large dipoles more than r²SCAN's do, so it probably exaggerates differences between layers. The slab's free faces can set its gap. The melt's height is fixed by an assumed volume for each oxide, which the added thickness mostly repeats.", "note": "This is one small glass. Its step scatters from glass to glass by 0.6 to 1.2 V, depending on the layer, so only the mean of many is a prediction. A state's shares are as the DFT code divides it among the atoms, and another division would give other shares.", "zero_of_the_shifts": "The blank only adds HfO₂ to HfO₂, which should shift nothing, yet its vacuum step lies 0.26 ± 0.05 V from that of the stack with no layer, for an unknown cause. So the zero of these shifts is unsure by about that much, and those from the blank were mostly more negative than the measured ones. This layer's mean shift is negative from the blank and positive from the stack with no layer, so the calculation doesn't show which way it moves a threshold.", "threshold_shift_of_all_cells_V": {"mean": -0.113, "standard_error": 0.063, "cells": 118, "mean_from_the_stack_with_no_layer": 0.161}, "r2SCAN": {"vacuum_step_hafnia_less_silica_eV": -0.89, "slab_gap_eV": 0.894, "highest_filled_state_shares": {"Si": 0.0, "O": 0.96, "Hf": 0.04, "Al": 0.0, "U": 0.0}, "lowest_empty_state_shares": {"Si": 0.0, "O": 0.13, "Hf": 0.0, "Al": 0.0, "U": 0.86}, "threshold_shift_V": 0.039, "largest_force_left_eV_per_angstrom": 0.12, "dopants": {"Al": {"effective_coordination_number": 3.89, "oxygen_bond_angstrom": 1.778, "share_of_its_oxygens_on_Si": 0.12, "share_of_its_oxygens_on_Hf": 0.75}, "U": {"effective_coordination_number": 4.64, "oxygen_bond_angstrom": 2.025, "share_of_its_oxygens_on_Si": 0.08, "share_of_its_oxygens_on_Hf": 0.65}}, "Si_O_Si_bridges": 44, "oxygens_on_one_Si": 8, "O_O_bonds": 0}, "structure_from_the_learned_potentials": {"cell_angstrom": [10.5, 10.5, 30.0], "elements": "Si O Si O O O O O O Si O O O O Si Si O Si O Si O O O O Si O Si Si O O Si O O Si Si Si O O O Si O Si O O O Si Si Si Si O O O O O O O O O O O Si Si O O Si O O Si O O O O O O O Hf Hf O O Hf O O O Hf O O Hf O Hf O O Hf O Hf O O Hf Hf O O Hf O O Hf O O O O Hf Hf Hf O O O O O Hf O Hf O O O O O O O O Hf Hf O O O Hf Hf Hf O O O O O O Hf Hf O Al U O O O O O O O O O O U O U O Al O O O O O O U U O O O U", "tags": "00010100001101010001111001111001111101100101001000011001000111011110001111212111112121212121211111221211212122221112212222211211122122121222122211111111111111111111111111111", "positions_angstrom": [[9.522, 5.212, 6.447], [1.116, 10.161, 7.657], [8.882, 2.516, 6.44], [2.683, 1.942, 11.527], [2.77, 6.05, 5.614], [8.399, 3.181, 12.525], [8.828, 3.955, 5.663], [6.67, 3.954, 9.013], [2.35, 8.626, 5.732], [1.227, 9.735, 6.068], [1.116, 8.618, 20.625], [9.182, 8.602, 12.738], [7.623, 1.512, 6.173], [4.138, 8.33, 10.032], [9.323, 7.994, 6.386], [3.409, 4.436, 9.189], [2.025, 3.406, 5.352], [4.542, 7.228, 8.897], [2.175, 1.933, 7.403], [3.292, 0.571, 12.16], [8.908, 1.395, 10.557], [0.884, 1.814, 9.596], [2.537, 2.019, 18.303], [5.944, 7.46, 8.079], [6.15, 8.318, 6.699], [4.72, 0.175, 11.518], [9.632, 7.13, 12.266], [10.405, 8.136, 9.458], [2.856, 0.09, 9.319], [8.635, 5.38, 7.814], [1.447, 2.0, 5.945], [7.098, 10.054, 10.508], [6.27, 2.086, 10.853], [6.259, 0.575, 11.465], [7.956, 4.568, 11.819], [1.545, 2.77, 10.758], [1.71, 0.561, 5.224], [4.267, 3.111, 9.458], [0.682, 1.722, 16.514], [3.375, 7.465, 6.183], [9.518, 6.581, 5.604], [9.47, 2.094, 11.948], [7.717, 8.217, 6.279], [4.314, 5.747, 9.52], [3.365, 7.484, 7.808], [2.111, 4.739, 6.328], [2.751, 9.198, 10.18], [8.258, 4.146, 8.79], [6.875, 0.624, 7.339], [3.033, 4.495, 7.624], [9.944, 7.774, 7.893], [6.939, 0.507, 12.914], [0.281, 3.024, 11.696], [5.924, 9.937, 6.791], [8.842, 2.826, 8.038], [9.736, 9.539, 9.883], [4.935, 7.755, 5.727], [0.576, 4.932, 6.826], [10.242, 9.147, 5.698], [1.507, 8.281, 9.665], [8.475, 0.022, 9.781], [5.8, 2.67, 9.433], [5.98, 1.523, 8.331], [9.958, 7.099, 10.648], [5.552, 4.584, 13.516], [8.638, 4.495, 10.328], [0.228, 6.56, 13.354], [1.67, 0.915, 8.555], [10.326, 1.927, 6.068], [8.086, 10.448, 8.184], [2.102, 4.17, 10.128], [2.443, 9.742, 11.701], [1.705, 8.437, 17.032], [10.178, 1.844, 19.788], [1.453, 4.642, 24.771], [8.436, 10.157, 13.788], [8.458, 6.087, 23.241], [8.252, 0.685, 20.968], [1.643, 0.441, 21.185], [6.871, 0.714, 17.125], [9.753, 0.955, 13.036], [1.418, 5.839, 21.093], [6.701, 2.251, 22.765], [10.355, 7.11, 20.641], [1.446, 2.199, 24.708], [6.332, 4.632, 12.091], [3.202, 3.494, 24.347], [6.839, 6.96, 16.717], [6.703, 3.501, 24.351], [10.134, 6.772, 18.654], [4.956, 9.893, 24.768], [1.779, 3.498, 17.204], [10.2, 7.494, 22.75], [9.38, 2.489, 16.275], [5.028, 0.805, 21.094], [6.31, 5.614, 14.573], [10.316, 0.003, 20.489], [2.914, 6.938, 17.476], [6.706, 10.221, 22.954], [8.459, 9.899, 24.765], [3.03, 9.255, 20.84], [3.206, 4.965, 22.956], [5.328, 2.154, 17.273], [6.434, 9.85, 20.705], [10.202, 10.22, 22.944], [3.102, 3.318, 15.668], [3.201, 2.244, 22.76], [7.961, 5.454, 18.333], [4.956, 0.836, 23.245], [10.206, 8.748, 24.334], [1.454, 0.833, 23.233], [10.194, 2.248, 22.754], [4.936, 8.728, 21.053], [5.002, 5.797, 21.093], [7.724, 9.31, 17.409], [8.454, 2.206, 24.717], [4.956, 6.084, 23.244], [3.994, 5.015, 13.456], [3.207, 8.746, 24.338], [6.716, 7.499, 22.759], [3.209, 7.493, 22.755], [3.208, 10.217, 22.947], [4.95, 4.645, 24.776], [3.211, 7.219, 19.417], [4.408, 8.268, 16.985], [1.455, 7.451, 24.703], [3.32, 10.269, 19.143], [3.197, 5.268, 20.272], [4.456, 1.705, 15.222], [8.465, 7.455, 24.716], [6.705, 4.972, 22.962], [4.278, 8.312, 14.064], [8.454, 0.84, 23.239], [1.455, 6.079, 23.237], [4.354, 1.669, 19.265], [4.949, 2.202, 24.721], [3.975, 3.405, 20.079], [4.961, 7.452, 24.714], [8.455, 4.65, 24.772], [10.204, 4.966, 22.951], [5.491, 4.921, 18.383], [6.711, 8.749, 24.344], [10.201, 3.495, 24.343], [1.457, 9.893, 24.758], [8.486, 2.135, 19.782], [1.802, 10.481, 17.471], [8.411, 0.831, 15.566], [10.387, 4.172, 17.03], [8.508, 5.932, 12.505], [7.381, 3.461, 20.205], [9.576, 7.061, 16.002], [8.012, 4.084, 15.921], [5.726, 0.134, 15.589], [1.8, 5.641, 15.774], [10.32, 3.78, 14.501], [6.834, 7.385, 19.527], [8.448, 7.632, 18.081], [9.029, 8.716, 20.047], [6.314, 4.906, 16.593], [3.182, 0.355, 16.288], [3.252, 4.99, 15.018], [6.157, 0.318, 18.963], [8.257, 2.035, 17.937], [3.505, 0.907, 13.709], [5.592, 3.175, 14.384], [0.221, 10.136, 18.472], [2.47, 5.01, 18.353], [6.84, 5.392, 20.101], [10.14, 5.51, 15.126], [8.594, 6.029, 21.098], [4.329, 5.813, 16.204], [7.268, 8.549, 14.537], [5.552, 8.245, 15.37]]}, "structure_after_r2SCAN": {"cell_angstrom": [10.5, 10.5, 30.0], "elements": "Si O Si O O O O O O Si O O O O Si Si O Si O Si O O O O Si O Si Si O O Si O O Si Si Si O O O Si O Si O O O Si Si Si Si O O O O O O O O O O O Si Si O O Si O O Si O O O O O O O Hf Hf O O Hf O O O Hf O O Hf O Hf O O Hf O Hf O O Hf Hf O O Hf O O Hf O O O O Hf Hf Hf O O O O O Hf O Hf O O O O O O O O Hf Hf O O O Hf Hf Hf O O O O O O Hf Hf O Al U O O O O O O O O O O U O U O Al O O O O O O U U O O O U", "tags": "00010100001101010001111001111001111101100101001000011001000111011110001111212111112121212121211111221211212122221112212222211211122122121222122211111111111111111111111111111", "positions_angstrom": [[9.522, 5.212, 6.447], [1.116, 10.161, 7.657], [8.882, 2.516, 6.44], [2.71, 1.936, 11.526], [2.77, 6.05, 5.614], [8.441, 3.142, 12.54], [8.828, 3.955, 5.663], [6.67, 3.954, 9.013], [2.35, 8.626, 5.732], [1.227, 9.735, 6.068], [1.211, 8.428, 20.527], [9.288, 8.52, 12.733], [7.623, 1.512, 6.173], [4.143, 8.327, 10.031], [9.323, 7.994, 6.386], [3.413, 4.435, 9.185], [2.025, 3.406, 5.352], [4.542, 7.228, 8.897], [2.175, 1.933, 7.403], [3.318, 0.546, 12.105], [8.93, 1.39, 10.535], [0.894, 1.81, 9.604], [2.631, 1.801, 18.222], [5.944, 7.46, 8.079], [6.15, 8.318, 6.699], [4.742, 0.151, 11.447], [9.688, 7.046, 12.231], [10.415, 8.117, 9.449], [2.861, 0.086, 9.31], [8.635, 5.38, 7.814], [1.447, 2.0, 5.945], [7.136, 10.028, 10.511], [6.296, 2.069, 10.842], [6.276, 0.554, 11.436], [7.988, 4.514, 11.808], [1.567, 2.764, 10.756], [1.71, 0.561, 5.224], [4.276, 3.109, 9.459], [0.738, 1.518, 16.465], [3.375, 7.465, 6.183], [9.518, 6.581, 5.604], [9.504, 2.061, 11.929], [7.717, 8.217, 6.279], [4.314, 5.748, 9.521], [3.365, 7.484, 7.808], [2.111, 4.739, 6.328], [2.752, 9.186, 10.158], [8.258, 4.146, 8.79], [6.875, 0.624, 7.339], [3.033, 4.495, 7.624], [9.944, 7.774, 7.893], [6.938, 0.466, 12.899], [0.31, 3.002, 11.711], [5.924, 9.937, 6.791], [8.842, 2.826, 8.038], [9.748, 9.521, 9.891], [4.935, 7.755, 5.727], [0.576, 4.932, 6.826], [10.242, 9.147, 5.698], [1.515, 8.266, 9.651], [8.503, 0.007, 9.768], [5.802, 2.669, 9.43], [5.98, 1.523, 8.331], [9.98, 7.048, 10.616], [5.592, 4.466, 13.486], [8.67, 4.448, 10.326], [0.292, 6.399, 13.279], [1.67, 0.915, 8.555], [10.326, 1.927, 6.068], [8.086, 10.448, 8.184], [2.111, 4.167, 10.133], [2.447, 9.729, 11.681], [1.82, 8.231, 16.96], [10.282, 1.638, 19.644], [1.545, 4.438, 24.662], [8.461, 10.076, 13.714], [8.55, 5.883, 23.132], [8.362, 0.474, 20.852], [1.74, 0.266, 21.064], [6.957, 0.501, 17.065], [9.77, 0.893, 12.994], [1.485, 5.623, 20.983], [6.793, 2.047, 22.656], [10.472, 6.911, 20.56], [1.538, 1.994, 24.6], [6.367, 4.541, 12.064], [3.294, 3.29, 24.239], [6.943, 6.757, 16.645], [6.795, 3.297, 24.243], [10.223, 6.585, 18.555], [5.048, 9.688, 24.659], [1.836, 3.285, 17.153], [10.292, 7.29, 22.641], [9.46, 2.312, 16.217], [5.069, 0.548, 20.993], [6.346, 5.529, 14.513], [10.424, -0.184, 20.387], [3.022, 6.728, 17.406], [6.798, 10.017, 22.846], [8.551, 9.695, 24.657], [3.132, 9.073, 20.78], [3.298, 4.761, 22.847], [5.427, 1.972, 17.207], [6.524, 9.612, 20.637], [10.295, 10.016, 22.835], [3.13, 3.102, 15.616], [3.293, 2.04, 22.651], [8.036, 5.243, 18.224], [5.048, 0.631, 23.137], [10.298, 8.544, 24.225], [1.546, 0.628, 23.124], [10.287, 2.044, 22.645], [5.026, 8.492, 20.912], [5.093, 5.593, 20.986], [7.808, 9.097, 17.29], [8.546, 2.002, 24.608], [5.048, 5.879, 23.136], [4.022, 4.808, 13.397], [3.3, 8.542, 24.229], [6.808, 7.295, 22.65], [3.302, 7.288, 22.646], [3.3, 10.013, 22.838], [5.042, 4.44, 24.667], [3.301, 6.96, 19.344], [4.543, 8.015, 16.962], [1.548, 7.247, 24.594], [3.383, 10.042, 19.026], [3.268, 5.046, 20.193], [4.529, 1.537, 15.196], [8.558, 7.251, 24.607], [6.797, 4.767, 22.853], [4.184, 7.912, 14.223], [8.546, 0.635, 23.13], [1.547, 5.874, 23.128], [4.452, 1.457, 19.186], [5.041, 1.997, 24.613], [4.122, 3.2, 19.971], [5.053, 7.248, 24.605], [8.547, 4.445, 24.664], [10.297, 4.761, 22.843], [5.596, 4.704, 18.303], [6.803, 8.545, 24.235], [10.294, 3.291, 24.235], [1.549, 9.688, 24.65], [8.592, 1.926, 19.691], [1.89, 10.265, 17.397], [8.474, 0.658, 15.507], [10.443, 3.994, 16.957], [8.527, 5.886, 12.494], [7.521, 3.267, 20.115], [9.672, 6.883, 15.904], [8.121, 3.951, 15.775], [5.78, -0.066, 15.54], [1.862, 5.453, 15.705], [10.48, 3.604, 14.438], [6.905, 7.126, 19.464], [8.539, 7.419, 17.999], [9.083, 8.496, 19.904], [6.413, 4.686, 16.522], [3.244, 0.152, 16.18], [3.301, 4.764, 14.962], [6.261, 0.091, 18.89], [8.315, 1.873, 17.853], [3.59, 0.831, 13.654], [5.67, 3.103, 14.448], [0.31, 9.888, 18.377], [2.55, 4.774, 18.286], [6.922, 5.176, 20.058], [10.235, 5.332, 15.038], [8.698, 5.828, 20.981], [4.4, 5.517, 16.178], [7.311, 8.454, 14.435], [5.648, 8.054, 15.311]]}, "run_times": ["melt and quench of 2 cells with the learned potential PET-MAD, 64 runs (173 atoms): 2,999 to 6,741 s each on 4 vCPUs (AMD EPYC, Intel Xeon).", "r²SCAN relaxation, 126 runs (173 atoms): 633 to 6,068 s each on 16 vCPUs (AMD EPYC, Intel Xeon).", "HSE06 single point, 4 runs (173 atoms): 687 to 966 s each on 16 vCPUs (AMD EPYC, Intel Xeon)."]}